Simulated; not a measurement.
{"formula": "Sr3(BO3)P", "space_group": "P6_3/mmc", "property": "point defect", "of": {"defect": "N on O's site"}, "method": {"name": "r²SCAN supercell at one k-point, searched from several starting structures in PBEsol, relaxed in VASP, given its energies by single points in our DFT code, corrected for its size, and set against HSE06's band edges", "program": "VASP 6.6.1 for the supercells' structures, with our DFT code for their energies, our DFT code for the band edges and the permittivity, and pydefect 0.10.1 for the correction", "known_error": "Twenty-four acceptors' levels were 0.26 eV from measured ones on average, and mostly too deep, and localised holes were up to 0.8 eV too deep; formation energies were 0.5 eV off for Schottky and Frenkel pairs, nearly all in halides, and a like calculation of neutral oxygen vacancies was 0.8 eV off. All those tests but the oxygen vacancies' had VASP's energies for the supercells, and not our DFT code's. The cells weren't relaxed again in our DFT code, which would usually change the energies only slightly. A capture's relaxation and emission peak are more sensitive to that."}, "notes": ["Charges from +1 to −1 were calculated, in a supercell of 64 atoms whose images lie 10.5 Å apart. There, at one mean-value k-point, away from Γ, VASP relaxed eight defect structures with PBEsol, and then, with r²SCAN, the best at each charge that the defect held. A relaxation stops, often at its first step in the second functional, once it is predicted to gain under 4 meV more in the first or 8 meV in the second, and that gain is counted. One that runs out of steps may have up to 50 meV left. The size correction (after Kumagai and Oba) uses a static permittivity of 10.5 to 12.6 by axis.", "Aligned by the mean electrostatic potential, HSE06's valence-band top lies 0.37 eV below r²SCAN's, and its conduction-band bottom 0.03 eV below r²SCAN's, whose gap is 2.57 eV with the supercell's settings. Unless it is said below, a deep level stays put while those edges move, so its depth changes by that edge's shift.", "The remaining notes are on the crystal's structure and ground state.", "The gap in r²SCAN is typically 20 to 30% too narrow, by our tests."], "caution": "Some of these results are doubtful; see the notes after them.", "structure": {"cell": {"a": 5.262, "c": 12.742}, "sites": [["Sr", "2b", 0, 0, 0.25], ["Sr", "4f", "1/3", "2/3", 0.6009], ["B", "2c", "1/3", "2/3", 0.25], ["P", "2a", 0, 0, 0], ["O", "6h", 0.4845, 0.969, 0.25]], "relaxed_in": "r²SCAN", "starting_structure": "a measured one from the Crystallography Open Database"}, "values": {"host_band_gap_eV": 2.91, "stable_charges": [0, -1], "further_charges_may_be_stable": true, "transition_levels": [{"charges": "0/-1", "above_valence_band_eV": 1.06, "below_conduction_band_eV": 1.85, "kind": "hole localised at the defect"}], "formation_energy_with_fermi_level_at_valence_band_top_eV": {"0": 1.44, "-1": 2.5}, "formation_energy_with_fermi_level_in_mid_gap_eV": 1.05, "growth_for_these_energies": {"favours_the_defect": "most", "chemical_potentials_from_elements_at_0_K_eV": {"N": -1.09, "O": -4.47}, "in_equilibrium_with": ["solid Sr₅P₄ (structure by analogy)", "solid SrO from the Materials Project", "solid SrBON from the Materials Project", "solid Sr₂PO₃N (structure by analogy)"]}, "unpaired_electrons": {"0": 1, "-1": 0}, "capture_of_a_carrier": {"charge_before": 0, "captures": "electron", "zero_phonon_line_eV": 1.85, "relaxation_energy_eV": 0.74, "mean_phonon_energy_meV": 72, "huang_rhys_factor": 10.3, "classical_barrier_to_nonradiative_capture_eV": 0.42, "emission_peak_if_radiative_eV": 1.11, "emission_width_at_300_K_eV": 0.58}}, "ground_state": {"method": "r²SCAN", "program": "our DFT code", "energy_above_hull_meV_per_atom": 0, "magnetic_order": "none"}, "notes_on_the_results": {"notes": ["The formation energies and levels are from single points in our DFT code with r²SCAN, at the same k-point, on the structures that VASP relaxed: the perfect cell's and the defect's at charges of +1, 0 and −1, and also as the trapped hole distorts it. The elements' energies are our DFT code's too, as the chemical potentials are. The structures, the spins, the orbitals that decide which states count and the relaxation that follows a capture are VASP's. So are r²SCAN's own gap and band edges above, and the energy by which the perfect crystal traps a carrier, which therefore compares only roughly with the energies here.", "At the level (0/−1) the hole is localised on a single N (one with 1 B and 4 Sr neighbours). Its energy is taken from the orbital that it empties, in the distorted cell with that orbital filled, since r²SCAN would spread it out, and moves with the valence-band top from r²SCAN to HSE06. It isn't known whether the defect can turn positive, since no starting structure put a second hole into the first one's distortion.", "At a charge of −1, it has 1 B at 1.40 Å, where O had 1 B at 1.38 Å. At a charge of 0 the defect has the localised hole. 68% of its orbital is on one N, with 6% on one O nearby. The N's bond to B, of 1.40 Å, lengthens by 0.01 Å, and its 4 bonds to Sr, of 2.44 to 2.56 Å, lengthen by between 0.08 and 0.14 Å.", "At a charge of 0 the defect can capture an electron from the conduction-band bottom, which frees 1.85 eV. The atoms then move, by 2.2 amu^½ Å in mass-weighted distance, and give 0.74 eV to phonons, so the emission peaks at 1.11 eV. Of that relaxation, 0.24 eV is the correction for the cell's size, mostly for the ions' polarisation beyond it. The motion and its forces are only those within the cell. By the forces that set off that motion, the phonons' mean energy is 72 meV, and so the Huang–Rhys factor is 10. That makes the band 0.54 eV wide at half its height in the cold, and 0.58 eV at 300 K. The two states' parabolas cross 0.42 eV up, which is the classical barrier to capture without light. Any error in HSE06's gap passes into these energies. Stiff modes rule the phonons' mean energy, so the Huang–Rhys factor is a lower bound. In our tests in GaN, this method's emission peaks were 0.15 to 0.9 eV too low.", "By this method a hole also traps itself in the perfect crystal, by 0.20 eV, so no more than the rest of its depth binds it to the defect.", "N₂ and O₂ are taken as no richer than at 1000 K and 1 bar, and all else is at 0 K. With the Fermi level less than 0.41 eV below the conduction-band bottom its energy is below zero, so it would form until it had pushed the Fermi level back.", "Only the nearest neighbours are listed, so longer bonds may be left out. HSE06 often makes so wide a gap too narrow, by a few tenths of an eV or, in the widest, by over 2 eV, so levels may lie further from one edge or both than is given, and one just inside the true gap may be missed. The edges' error also passes into the formation energies of charged states, and of those with a shallow or localised carrier."]}, "run_times": {"this_property": ["Our DFT code, r²SCAN single point, 6 runs: from 11 s (16 atoms, 50 k-points) to 44 s (64 atoms, 1 k-point, spin-polarised) on 4 vCPUs, summing to 2.8 min.", "Our DFT code, HSE06 single point with band energies (16 atoms, 50 k-points, bands at 2 k-points): 55 s on 16 vCPUs (AMD EPYC).", "Our DFT code, r²SCAN single point with band energies, 2 runs (16 atoms, 108 k-points): 10 s (bands at 14 k-points) and 12 s (bands at 4 k-points) on 4 vCPUs.", "Our DFT code, r²SCAN DFPT Γ-point phonons, permittivity and Born charges with their ground state (16 atoms, 75 k-points, further k-points of its own for the field's response): 39 s on 16 vCPUs (AMD EPYC).", "pydefect, finite-size charge corrections, 16 runs: 2 to 4 s each on 4 vCPUs (AMD EPYC), summing to 37 s.", "Its runs, timed or not, include those on the perfect crystal, and any on an element, but not those behind its hull of competing phases."]}}